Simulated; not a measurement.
{"formula": "Y3InO", "space_group": "C2/c", "property": "optical response and colour of a metal", "method": {"name": "r²SCAN", "program": "dft", "known_error": "In our tests on 21 metals, its reflectance near 633 nm missed the measured one by 4 percentage points in the median, but by 19 to 28 in copper, TiN and AuAl₂, and in an earlier test by 38 in VN."}, "notes": ["The spectrum is that of independent particles, without local fields or spin–orbit coupling. The free electrons' damping isn't calculated, but taken as 0.1 eV. The transitions between bands are smeared by 0.1 eV, and their lifetimes, which would smooth peaks and dips, are left out.", "A reflectance is a flat surface's at normal incidence, and the colour is that of its mirror reflection in daylight. They and ε are means over polarisations. The film is free-standing and has that mean ε, and the sunlight is AM1.5G. The sphere is far smaller than the wavelength, and a value for a range is a mean over photon energy.", "The lowest plasmon is taken as the first energy at which ε₁ rises through zero with an ε₂ under 2, or under 5 if that zero is sharp. The strongest peak of energy loss can lie far higher. Over 8 eV ε₁ often grazes zero, so the plasmon can be many eV wide, and another zero could have counted. Its energy hasn't been tested against measurement."], "values": {"unscreened_plasma_energy_of_free_electrons_eV": 2.28, "least_unscreened_plasma_energy_over_polarisations_eV": 1.54, "polarisation_of_plasmon_and_onset": "in the direction in which the crystal conducts best", "lowest_plasmon_eV": 12.6, "interband_onset_eV": null, "reflectance_percent": {"450 nm": 47, "550 nm": 44, "633 nm": 48, "650 nm": 49}, "permittivity_at_633_nm": {"ε1": 0.4, "ε2": 14}, "interband_ε2": {"0.5 eV": 44, "0.75 eV": 32, "1 eV": 28, "1.25 eV": 17, "1.5 eV": 17, "2 eV": 13, "3 eV": 9.6, "5 eV": 6.3}, "colour_CIELAB": {"L*": 73, "a*": 1, "b*": -2, "C*": 2}, "sunlight_absorbed_by_an_opaque_piece_percent": 49, "daylight_through_a_10_nm_film_percent": 33, "width_of_hyperbolic_range_eV": 0.0, "absorption_of_a_small_sphere_in_water_um2_per_um3": {"400 to 700 nm": 21, "700 to 1350 nm": 6.9}, "mean_interband_ε2_from_800_to_2500_nm": 26}, "structure": {"cell": {"a": 6.536, "b": 11.599, "c": 6.507, "beta": 102.97}, "sites": [["Y", "4e", 0, 0.2499, 0.25], ["Y", "8f", 0.2411, 0.4675, -0.0044], ["In", "4e", 0, 0.7574, 0.25], ["O", "4e", 0, 0.442, 0.25]], "relaxed_in": "r²SCAN", "starting_structure": "a calculated one from the Alexandria database"}, "ground_state": {"method": "r²SCAN", "program": "dft", "energy_above_hull_meV_per_atom": 70, "magnetic_order": "none"}, "notes_on_the_results": {"notes": ["The free electrons' plasma energy is 2.28 eV (3.0 at 47° from c, 2.0 along b and 1.5 at 35° from a). The plasmon is given for light polarised in the direction in which the crystal conducts best. That polarisation's ε₁ first rises through zero at 1.24 eV, but with an ε₂ of 15 that is too damped to count as a plasmon. The lowest zero that is sharp, or has little loss, is the plasmon at 12.60 eV.", "For light polarised in the direction in which the crystal conducts best, the ε₂ of the transitions between bands is already over 1 at 0.3 eV, the lowest energy that is looked at, so no onset is given. A clear window, in which it stays under 1 just above the plasmon, is looked for only where the plasmon lies under 5 eV.", "At 633 nm, by axis, ε is −2.0 + 10i along b, −1.2 + 15i at 51° from c and 4.4 + 16i at 38° from a. Depending on the polarisation, the reflectance runs from 46 to 50%, a contrast of 4 points.", "The absorption of a small sphere of it in water has no strong, clear peak between 0.5 and 5 eV, but rises to 67 μm² per μm³ by 5 eV. The sphere's plasmon needs ε₁ near −3.5 and a small ε₂.", "From 0.3 eV, the lowest energy that is looked at, to 2.13 eV, ε₁ is negative for one polarisation and positive for another, and that is the widest of several such stretches. But to count as hyperbolic it has to be larger in size than ε₂ in both, and no such range is 0.05 eV wide. Within that stretch it comes nearest at 1.06 eV, where ε is −18 + 34i along b and 11 + 21i at 33° from a.", "The remaining notes are on the crystal's structure and ground state.", "Another structure of this formula, one built by analogy with a form of Pr₃InO, in space group Pm-3m, lies 55 meV per atom below the crystal."]}, "run_times": {"this_property": ["r²SCAN single point with independent-particle optics (10 atoms, 288 k-points, 151 bands, k·p interpolation between the k-points): 83 s on 16 vCPUs (Intel Xeon)."]}}